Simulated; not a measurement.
{"material": "amorphous As₁₃Se₅₆Te₃₁", "nominal_atomic_percent": {"As": 13.0, "Se": 56.0, "Te": 31.0}, "how_its_cells_were_made": "A learned potential (a NEP) cooled 6 melts of about 100 atoms (starting temperature 1200 K) at 0.7 K/ps, under 0.3 GPa, and another, PET-MAD, annealed them. VASP, in r²SCAN+rVV10 without spin, then relaxed each glass's atoms and volume at 0 K. The melts were cooled under a load, which was chosen to bring six trial glasses near their measured densities. So fast a quench leaves more disorder than a real glass has, and the composition may really crystallise or unmix.", "cell": "Number 4 of 6. One cell's values scatter about the glass's.", "atoms_in_the_cell": {"As": 14, "Se": 58, "Te": 32}, "structure": {"method": "A learned potential's quench, last relaxed in r²SCAN+rVV10 by our DFT code.", "cubic_cell_side_angstrom": 14.886, "positions_angstrom": {"As": [[10.9, 8.96, 12.56], [9.36, 8.0, 9.66], [8.48, 13.97, 5.42], [8.42, 11.01, 7.61], [7.85, 2.83, 3.17], [0.95, 1.41, 11.27], [13.1, 10.23, 4.16], [13.25, 11.07, 14.13], [8.06, 12.86, 11.8], [12.0, 14.55, 14.83], [10.58, 1.81, 10.91], [13.17, 7.43, 1.13], [12.67, 2.37, 8.37], [11.95, 1.64, 2.69]], "Se": [[14.8, 11.76, 4.66], [0.07, 1.66, 8.07], [10.31, 10.07, 8.87], [14.72, 12.07, 12.46], [9.99, 2.48, 13.14], [13.13, 12.7, 1.04], [1.42, 7.05, 8.4], [13.24, 8.75, 6.05], [9.97, 8.17, 14.69], [3.52, 8.54, 10.53], [6.07, 11.89, 12.74], [10.05, 12.67, 3.99], [5.44, 9.36, 2.11], [12.69, 2.9, 10.73], [9.19, 13.32, 7.67], [0.98, 13.0, 8.75], [1.55, 3.8, 11.27], [7.32, 8.29, 4.97], [10.98, 10.92, 5.33], [2.43, 11.66, 1.84], [7.46, 10.72, 14.25], [14.84, 4.57, 2.16], [8.61, 8.78, 11.83], [9.48, 4.77, 9.32], [8.55, 14.43, 13.51], [1.78, 8.4, 12.11], [13.46, 5.56, 13.06], [12.97, 14.71, 3.96], [5.01, 0.12, 0.47], [6.63, 11.21, 9.25], [4.77, 3.7, 0.25], [8.61, 2.86, 5.45], [10.27, 0.3, 1.55], [13.35, 1.53, 0.71], [12.92, 14.15, 9.71], [4.38, 12.77, 7.12], [13.82, 7.83, 13.67], [1.51, 0.79, 13.55], [11.17, 14.32, 11.29], [4.26, 6.65, 6.38], [11.45, 9.16, 1.36], [10.7, 4.31, 0.8], [13.1, 4.67, 7.64], [14.1, 9.84, 9.96], [2.86, 0.66, 9.99], [5.39, 8.66, 11.96], [2.25, 3.94, 5.93], [6.14, 4.41, 3.75], [6.01, 11.81, 4.93], [6.57, 0.73, 3.23], [1.12, 3.81, 7.97], [10.72, 5.19, 7.36], [8.45, 2.63, 9.06], [11.1, 11.32, 13.05], [4.39, 10.97, 0.75], [7.08, 7.84, 8.84], [10.04, 1.0, 5.4], [0.04, 8.77, 2.17]], "Te": [[11.94, 6.74, 4.2], [12.11, 12.61, 7.64], [1.72, 7.07, 5.71], [6.3, 3.33, 7.75], [1.79, 10.67, 13.29], [13.93, 7.42, 9.14], [9.91, 5.13, 13.27], [6.08, 5.52, 1.41], [0.7, 4.3, 13.61], [0.2, 1.16, 4.46], [14.5, 10.96, 7.61], [4.83, 4.02, 10.01], [5.58, 0.28, 7.25], [3.63, 14.19, 13.33], [7.26, 6.42, 6.71], [1.85, 0.79, 2.31], [2.08, 13.65, 6.53], [2.29, 5.48, 2.69], [7.09, 4.75, 11.9], [5.28, 6.39, 13.14], [4.76, 1.53, 11.53], [3.4, 13.59, 3.3], [2.42, 9.82, 5.12], [4.67, 1.32, 4.86], [5.05, 9.26, 6.05], [8.17, 12.59, 0.9], [6.23, 13.65, 10.03], [6.56, 1.89, 14.34], [7.46, 10.7, 3.06], [2.07, 7.68, 1.07], [13.68, 4.62, 4.49], [9.75, 5.58, 2.72]]}}, "density": {"method": "The volume that VASP's r²SCAN+rVV10 gave after the learned potential's quench.", "known_error": "It was about 4% under the measured density in 32 chalcogenide glasses and films.", "g_per_cm3": 4.89}, "thermal_conductivity": {"method": "Calculated by the harmonic theory of Allen and Feldman, in r²SCAN+rVV10 without spin, by our plane-wave PAW DFT code. That relaxed the cell's atoms again at its volume, to 0.003 eV/Å, and found its force constants by perturbation theory, at 300 eV and Γ. They were interpolated to 4×4×4 wavevectors, with the long-ranged forces of the Born charges. A mode's diffusivity sums its couplings to the others by the heat flux, and we gave that sum's delta function a Gaussian's standard deviation of 0.31 meV, which is four spacings of the lower half of the modes. The modes have Bose–Einstein statistics, and the structure is frozen at every temperature. Anharmonicity, the long free paths of sound waves, any electrons' heat and a film's interfaces are left out.", "known_error": "It usually reads low, and it failed its check on changes. For about 35 chalcogenide glasses and films at room temperature, it gave a median of about 0.75 of the measured value, and 0.6 to 1.15 for eight in ten. Most bulk selenides read about 0.7, as did Ge₂Sb₂Te₅, the best-measured film, while one laboratory's films and two Te-rich glasses mostly read high. It followed the changes among bulk Ge–Ga–Se glasses, but among like tellurides it did worse than assuming none. Other temperatures are unchecked, and many such glasses soften or crystallise below 600 K.", "at_300_k_w_per_m_k": 0.14, "along_x_y_and_z_at_300_k_w_per_m_k": [0.139, 0.128, 0.153], "by_temperature_w_per_m_k": {"100 K": 0.13, "150 K": 0.136, "200 K": 0.138, "250 K": 0.139, "300 K": 0.14, "400 K": 0.14, "500 K": 0.141, "600 K": 0.141}}, "dielectric_response": {"method": "Perturbation theory in r²SCAN+rVV10 by our DFT code, on one shifted k-point, with the ions' part from the harmonic modes at Γ. One soft mode can dominate that part in a cell.", "known_error": "These weren't checked against measurements, and defect levels in a quenched cell's gap can inflate them. In 99 chalcogenide cells the electronic constant was a median 6% above that of a method in VASP, and the static one 9%. In this cell, the program warned that the k-points may be too few for this response.", "electronic_dielectric_constant": 12.9, "static_dielectric_constant": 26.5, "mean_born_charges_e": {"As": 1.81, "Se": -0.92, "Te": 0.87}}, "run_times": ["r²SCAN+rVV10 relaxation, perturbation theory with a field and Allen–Feldman sums in our DFT code (104 atoms): 3,308 s on 16 vCPUs (AMD EPYC)."]}